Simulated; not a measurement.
{"formula": "MnNi6Zn2", "space_group": "Fmmm", "property": "magnetocrystalline anisotropy and orbital moments", "method": {"name": "r²SCAN with spin–orbit coupling, in the projected form, by second variation, summed by tetrahedra", "program": "dft", "known_error": "On 20 ferromagnetic metals in our tests, given their measured structures and orders, it had the measured easy direction for 16 and the anisotropy constant within a factor of two for 10, but another order can reverse its sign. r²SCAN has no unique form for spins that can tilt. On 60 random magnets with small cells, in the DFT code but with smearing, older PAW data and coarser k-meshes, the spin–orbit part in its multicollinear form, which we trust less, differed from the projected form's by a median of 21%, and had the other sign for 6. In the projected form, second variation came within 10% of self-consistent runs for 56 of the 58 of those that had both."}, "notes": ["The anisotropy field is 2K/M, the magnetic hardness is √(K/μ₀M²), and the bound on the energy product is for a coercivity as large as that field.", "The anisotropy is for 0 K, and includes the dipolar energy. We haven't tested the orbital moments against measurements.", "An element's sites are numbered as they come in the structure.", "The remaining notes are on the crystal's structure and ground state.", "r²SCAN can give a metal moments that are too large, or that the real one lacks, and can choose the wrong order."], "structure": {"cell": {"a": 3.633, "b": 10.298, "c": 10.9}, "sites": [["Mn", "4a", 0, 0, 0], ["Ni", "8h", 0, 0.3306, 0], ["Ni", "16m", 0, 0.1713, 0.1654], ["Zn", "8i", 0, 0, 0.3319]], "relaxed_in": "r²SCAN", "starting_structure": "a calculated one from the Alexandria database"}, "values": {"anisotropy_constant_MJ_per_m3": 0.2, "anisotropy_energy_meV_per_magnetic_atom": 0.043, "easy_axis": "c", "hard_axis": "b", "direction_is_clear_of_the_k_point_error": true, "anisotropy_field_T": 0.67, "magnetic_hardness_parameter": 0.66, "bound_on_the_energy_product_kJ_per_m3": 117, "spin_magnetisation_T": 0.77, "orbital_moments_μB": {"spins along c": {"Mn": 0.018, "Ni1": 0.03, "Ni2": 0.036}, "spins along a": {"Mn": 0.019, "Ni1": 0.04, "Ni2": 0.03}}}, "ground_state": {"method": "r²SCAN", "program": "dft", "energy_above_hull_meV_per_atom": 71, "magnetic_order": "ferromagnetic"}, "notes_on_the_results": {"notes": ["Spin–orbit coupling is added to the collinear state by second variation. In r²SCAN the spin moments within atomic spheres are Mn 3.61, Ni1 0.61, Ni2 0.55, Zn −0.03 μB. The magnetic atoms are taken to be those of Mn and Ni1.", "The easiest direction is c. Spins along a cost 0.043 meV per magnetic atom more, and along b, the hardest, 0.116. The barrier between the first two is K = 0.204 MJ/m³, to within about 0.050 from the k-points and how they are summed.", "In meV per magnetic atom, the energy along a less that along c is made of +0.0352 from spin–orbit coupling in second variation with smearing, +0.0211 from removing the smearing and −0.0131 from the dipolar fields between the atoms (without a sample's shape). Half the change in each element's spin–orbit energy is Mn −0.0026, Ni +0.0367, Zn −0.0004. That splits what two elements cause together equally between them, and would add up to the first part if second order were exact. The shares leave out what removing the smearing adds, so they are at best a rough guide to which element causes the anisotropy.", "Orbital moments are means over a site's atoms, projected on orthogonalised (Löwdin) atomic orbitals, in second variation, and positive where parallel to the atom's spin.", "The dipolar part is summed over the spin density of the run without spin–orbit coupling. It leaves out each atom's field on itself, taking an atom to be all the points that lie nearest to it.", "In its projected form, r²SCAN sees the spin density only along the direction that is being tested, so a tilt of the spins away from that direction has no exchange field.", "The finest k-mesh has 3,000 points. The directions' energies are summed on it by tetrahedra, which have no smearing but converge more slowly with the k-mesh. The density, the spin and orbital moments and the elements' shares have a Gaussian smearing of 0.1 eV. The PAW data and the cutoff, of 528 eV, are the defaults of the DFT code."]}, "run_times": {"this_property": ["r²SCAN single point (9 atoms, 375 k-points, spin-polarised): 24 s on 4 vCPUs (Intel Xeon).", "NumPy and SciPy, dipolar sum over the spin density: 4 s on 4 vCPUs (Intel Xeon).", "r²SCAN single point with force-theorem magnetic anisotropy, continued from the converged state (9 atoms, 375 k-points, 3,000-point k-mesh for the non-self-consistent bands, spin-polarised): 4.1 min on 4 vCPUs (Intel Xeon).", "Together these used 18 vCPU-minutes."]}}